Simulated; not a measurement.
{"formula": "MnCoAlB2", "space_group": "Amm2", "property": "Bader charges", "method": {"name": "r²SCAN, with Bader's analysis of the density", "program": "our DFT code", "known_error": "In our tests on over 100 crystals, our DFT code's and VASP's mean charges of an element differed by 0.01 e in the median, and by about 0.3 e at most, in perchlorates, where our DFT code's match a calculation with all the electrons."}, "notes": ["Sites are numbered by element in the order of the structure's list, and are given only where an element's atoms differ by 0.05 e or more.", "A Bader charge is not an oxidation state: in a salt it's usually smaller, and in an alloy it also counts how the atoms share the space.", "Our own script averages the atoms' charges, and gives any maximum of the density on a bond between two like atoms of a non-metal or metalloid to those atoms.", "Electrons between the atoms, as in an electride, count as an atom's unless the density has a maximum there.", "The remaining notes are on the crystal's structure and ground state.", "r²SCAN puts the magnetic metals Cr, Fe and Co too low in energy beside many of their compounds, so one that has been made can seem unstable, most of all where that element is among its competing phases.", "r²SCAN can give a metal moments that are too large, or that the real one lacks, and can choose the wrong order."], "values": {"mean_charges_e": {"Mn": 0.18, "Co": -0.28, "Al": 1.78, "B": -0.84}, "charges_of_unlike_sites_e": {"B1": -0.92, "B2": -0.76}, "mean_basin_volumes_Å3": {"Mn": 11.0, "Co": 11.7, "Al": 6.4, "B": 8.4}}, "structure": {"cell": {"a": 2.864, "b": 2.946, "c": 10.886}, "sites": [["Mn", "2a", 0, 0, 0], ["Co", "2a", 0, 0, 0.2933], ["Al", "2b", 0.5, 0, 0.6491], ["B", "2b", 0.5, 0, 0.4398], ["B", "2b", 0.5, 0, 0.8539]], "relaxed_in": "r²SCAN", "starting_structure": "a calculated one from the Open Quantum Materials Database"}, "ground_state": {"method": "r²SCAN", "program": "our DFT code", "energy_above_hull_meV_per_atom": 88, "magnetic_order": "antiferromagnetic"}, "run_times": {"this_property": ["Our DFT code, r²SCAN single point with Bader charges (10 atoms, 1,120 k-points, spin-polarised): 61 s on 16 vCPUs (AMD EPYC)."]}}